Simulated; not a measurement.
{"material": "ZrC on BAs(110)", "family": "semiconductors under one contact", "design": {"semiconductor": "BAs", "face": "(110)", "contact": "ZrC"}, "name": "ZrC on BAs(110)", "semiconductor": "BAs", "semiconductor_face": "(110)", "contact": "ZrC", "contact_structure": "rock salt", "contact_space_group": "Fm-3m", "spin": "none, so any magnetic order is left out", "terminating_element": null, "segregated_element": null, "method": "Periodic cells of alternating semiconductor and contact, each with two interfaces and its own orientation of the contact, which takes the strain. The learned potential PET-MAD chose each cell's endings and arrangement. Our DFT code then relaxed all but the semiconductor's middle in r²SCAN (PAW, 480 eV). A barrier joins r²SCAN's Fermi level to the bulk's HSE06 band edges through the electrostatic potential in that middle, with spin–orbit coupling in the valence edge. It and the interface energy are means of the cell's two interfaces. The interface energy is against the bulk semiconductor and the strained contact, whose strain energy is the learned potential's, at the chemical potentials given, which are in the middle of any range that is left free, and against the pure element for any added atoms. That with no reservoir has each cell at the potentials that favour it least, of those that the two crystals allow. A relaxation has settled once its forces are under 0.12 eV/Å and the next step promises under 0.03 eV, or once they are under 0.35 eV/Å and two steps have gained under 0.03 eV.", "check_against_measurements": {"summary": "The calculated electron barriers were compared with 84 published values, for cleanly laid metals and a few silicides on 16 semiconductors, and their difference between two semiconductors under one contact was 0.42 eV off (root mean square), or 0.38 eV without two partly finished cases. Diamond, SiC, GaN and ZnO were then set aside, as their barriers had been 0.6 to 1.2 eV off in separate checks of changing the contact, and on the other eleven it was 0.30 eV off, against 0.58 eV for predicting none, with barriers that were 0.16 eV too low on average, and nearly 0.4 eV on ZnS, ZnTe and CdTe. The difference between two contacts on one III–V crystal was worse than predicting none, and so was that between two nitrides or other such compounds on Si or Ge. On Ge, counting a later comparison, six of the seven contacts that were calculated under 0.35 eV measure 0.49 to 0.60. The ordered alloys, InAs, GaSb, AlSb, AlP, BP, BAs, BeTe, CdSe, the polar faces of CdS, compound contacts on any of these but Si and Ge, hole barriers, interface energies and the effect of changing the face are unchecked.", "properties": {"electron barrier": {"bar": "missed, with an error in a change of 0.42 eV, against a bar of 0.40 and 1.50 for predicting no change, once two partly finished cases are counted", "least_change_taken_as_resolved": "0.45 eV"}}, "failed": {"a barrier's change between two contacts on one III–V crystal": "an error in a change of 0.22 eV, against a bar of 0.40 and 0.17 for predicting no change", "a barrier's change between two nitrides or other such compounds on Si or Ge": "an error in a change of 0.36 eV, against a bar of 0.40 and 0.26 for predicting no change"}}, "notes": ["with one cell, the barrier is that of the arrangement found, and another search could give a different one", "arsenic's chemical potential is against its layers as r²SCAN relaxed them, which lie much further apart than in grey arsenic", "every interface is clean and at 0 K; the search lets the outer 3 to 4 Å of each crystal mix, which for a reactive metal can take up most or all of the contact, as that may be only 11 Å thick", "the search is short and can miss the lowest arrangement, and the barriers have no image lowering or band bending", "the k-mesh is shifted to leave out the zone's centre, so states at a band's very edge aren't sampled; a negative barrier means that the Fermi level lies in the band, and its size is rough", "VASP supplied the band edges' small steps from the k-mesh to the true extrema, and the spin–orbit shift"], "caution": "Some of these results are doubtful; see the notes after them.", "electron_barrier_eV": 1.59, "hole_barrier_eV": 0.17, "hse06_band_gap_eV": 1.76, "interface_energy_J_per_m2": 0.07, "interface_energy_with_no_reservoir_J_per_m2": 1.15, "values_are": "means over the cells", "cells_without_a_result": 0, "barrier_standard_error_eV": 0.29, "barrier_standard_error_is": "from the difference between a cell's two interfaces", "chemical_potentials_against_the_elements_eV": {"B": -0.1, "As": -0.1, "Zr": -1.07, "C": -1.07}, "cells": [{"contact_face": "(110)", "contact_strains_percent": [1.6, 1.6], "area_angstrom2": 32.4, "formula": "C12As23B22Zr16", "electron_barrier_eV": 1.59, "hole_barrier_eV": 0.17, "interface_energy_J_per_m2": 0.07, "rough_electron_barriers_at_the_semiconductors_upper_and_lower_faces_from_the_field_in_its_middle_eV": [1.87, 1.3], "k_mesh": [6, 6, 1], "largest_force_eV_per_angstrom": 0.099, "relaxation_settled": true, "thickest_mixed_layer_angstrom": 0.0, "contact_atoms": 28, "contact_atoms_over_3.6_angstrom_from_the_semiconductors": 15, "structure_from_the_learned_potential": {"lattice_angstrom": [[3.384, 4.786, 0.0], [-3.384, 4.786, 0.0], [1.683, 0.342, 31.784]], "species": ["Zr", "Zr", "C", "C", "Zr", "Zr", "B", "As", "B", "As", "As", "B", "As", "B", "B", "As", "B", "As", "B", "As", "B", "As", "B", "As", "B", "As", "B", "As", "B", "As", "B", "As", "B", "As", "B", "As", "B", "As", "B", "As", "B", "As", "B", "As", "B", "B", "As", "As", "As", "As", "B", "Zr", "Zr", "C", "C", "Zr", "Zr", "Zr", "Zr", "C", "C", "Zr", "Zr", "C", "C", "Zr", "Zr", "C", "C", "Zr", "Zr", "C", "C"], "cartesian_positions_angstrom": [[-1.679, 3.852, -12.316], [1.673, 3.853, -12.311], [1.702, 6.247, -12.195], [-1.703, 6.243, -12.195], [-0.0, 6.113, -10.686], [0.0, 1.535, -10.66], [0.028, 3.842, -10.17], [-0.007, 8.567, -10.088], [0.007, 4.619, -8.614], [-1.655, 5.978, -8.42], [1.662, 5.983, -8.416], [0.002, 0.049, -8.362], [0.003, 3.561, -6.821], [1.71, 2.399, -6.761], [-1.704, 2.402, -6.759], [0.002, 8.377, -6.729], [-3.384, 4.797, -5.062], [-1.687, 5.987, -5.071], [0.002, 4.779, -5.105], [1.69, 5.987, -5.07], [-1.692, 7.18, -3.384], [0.0, 8.376, -3.384], [-1.692, 2.393, -3.384], [0.0, 3.59, -3.384], [-3.384, 4.786, -1.692], [-1.692, 5.983, -1.692], [0.0, 4.786, -1.692], [1.692, 5.983, -1.692], [1.692, 2.393, 0.0], [0.0, 8.376, 0.0], [-1.692, 2.393, 0.0], [0.0, 3.59, 0.0], [-3.384, 4.786, 1.692], [-1.692, 5.983, 1.692], [0.0, 4.786, 1.692], [1.692, 5.983, 1.692], [-1.692, 7.18, 3.384], [0.0, 8.376, 3.384], [-1.692, 2.393, 3.384], [0.0, 3.59, 3.384], [-3.387, 4.79, 5.074], [-1.697, 5.972, 5.066], [-0.002, 4.8, 5.071], [1.693, 5.972, 5.066], [1.685, 2.439, 6.688], [-1.693, 2.439, 6.688], [-0.003, 8.422, 6.784], [-0.003, 3.65, 6.785], [-1.749, 6.304, 8.57], [1.739, 6.306, 8.572], [-0.006, 6.554, 9.544], [-0.009, 8.95, 9.618], [-0.009, 4.192, 9.62], [1.685, 4.188, 11.184], [-1.703, 4.188, 11.184], [1.621, 6.592, 11.382], [-1.639, 6.592, 11.384], [-0.009, 4.166, 12.926], [-0.008, 9.017, 12.924], [-0.009, 6.585, 12.907], [-0.008, 1.801, 12.897], [1.682, 6.589, 14.606], [-1.7, 6.59, 14.608], [-1.701, 4.194, 14.569], [1.684, 4.193, 14.568], [-0.008, 4.197, 16.217], [-0.01, 8.982, 16.217], [-0.008, 6.586, 16.239], [-0.01, 1.8, 16.239], [1.683, 6.596, 17.869], [-1.703, 6.581, 17.876], [-1.701, 4.192, 17.936], [1.681, 4.195, 17.914]]}, "structure_relaxed_in_r2scan": {"lattice_angstrom": [[3.384, 4.786, 0.0], [-3.384, 4.786, 0.0], [1.682, 0.289, 31.742]], "species": ["Zr", "Zr", "C", "C", "Zr", "Zr", "B", "As", "B", "As", "As", "B", "As", "B", "B", "As", "B", "As", "B", "As", "B", "As", "B", "As", "B", "As", "B", "As", "B", "As", "B", "As", "B", "As", "B", "As", "B", "As", "B", "As", "B", "As", "B", "As", "B", "B", "As", "As", "As", "As", "B", "Zr", "Zr", "C", "C", "Zr", "Zr", "Zr", "Zr", "C", "C", "Zr", "Zr", "C", "C", "Zr", "Zr", "C", "C", "Zr", "Zr", "C", "C"], "cartesian_positions_angstrom": [[-1.678, 3.906, -12.33], [1.688, 3.904, -12.332], [1.701, 6.295, -12.194], [-1.696, 6.298, -12.195], [0.0, 6.145, -10.684], [0.001, 1.603, -10.671], [-0.022, 3.879, -10.222], [0.01, 8.612, -10.112], [0.001, 4.614, -8.63], [-1.666, 5.961, -8.401], [1.669, 5.956, -8.405], [0.004, 0.031, -8.34], [-0.0, 3.553, -6.809], [1.705, 2.385, -6.744], [-1.704, 2.381, -6.746], [0.001, 8.359, -6.714], [-3.384, 4.789, -5.061], [-1.69, 5.979, -5.064], [-0.0, 4.774, -5.104], [1.69, 5.978, -5.064], [-1.692, 7.18, -3.384], [0.0, 8.376, -3.384], [-1.692, 2.393, -3.384], [0.0, 3.59, -3.384], [-3.384, 4.786, -1.692], [-1.692, 5.983, -1.692], [0.0, 4.786, -1.692], [1.692, 5.983, -1.692], [1.692, 2.393, 0.0], [0.0, 8.376, 0.0], [-1.692, 2.393, 0.0], [0.0, 3.59, 0.0], [-3.384, 4.786, 1.692], [-1.692, 5.983, 1.692], [0.0, 4.786, 1.692], [1.692, 5.983, 1.692], [-1.692, 7.18, 3.384], [0.0, 8.376, 3.384], [-1.692, 2.393, 3.384], [0.0, 3.59, 3.384], [-3.386, 4.791, 5.071], [-1.693, 5.976, 5.062], [-0.001, 4.796, 5.068], [1.691, 5.976, 5.062], [1.688, 2.444, 6.7], [-1.693, 2.444, 6.7], [-0.002, 8.415, 6.792], [-0.002, 3.627, 6.784], [-1.742, 6.275, 8.574], [1.733, 6.279, 8.576], [-0.006, 6.542, 9.557], [-0.004, 8.948, 9.611], [-0.005, 4.205, 9.606], [1.69, 4.185, 11.15], [-1.702, 4.185, 11.15], [1.607, 6.59, 11.367], [-1.619, 6.589, 11.366], [-0.006, 4.16, 12.927], [-0.007, 9.014, 12.921], [-0.006, 6.586, 12.878], [-0.007, 1.793, 12.846], [1.68, 6.588, 14.58], [-1.694, 6.587, 14.58], [-1.697, 4.193, 14.536], [1.684, 4.192, 14.54], [-0.007, 4.191, 16.177], [-0.008, 8.985, 16.175], [-0.008, 6.59, 16.203], [-0.006, 1.803, 16.198], [1.685, 6.587, 17.816], [-1.699, 6.586, 17.819], [-1.7, 4.188, 17.903], [1.686, 4.197, 17.89]]}}], "notes_on_the_results": {"notes": ["at hole barriers under 0.23 eV the Fermi level is inside r²SCAN's own valence band, whose holes may hold the barrier up", "the search could add or remove atoms at the chemical potentials given, as if from a reservoir, and the interface energy includes what that gained; had the two crystals been their only source, with pure elements left over, the same cells would give 1.15 J/m², or less if those elements reacted in turn"]}, "run_times": ["structure search with the learned potential PET-MAD, 3 runs (73 to 178 atoms): 511 to 944 s each on 16 vCPUs (AMD EPYC).", "r²SCAN relaxation in our DFT code (73 atoms): 47 s on 16 vCPUs (AMD EPYC).", "r²SCAN single point in our DFT code (73 atoms): 119 s on 16 vCPUs (AMD EPYC)."]}